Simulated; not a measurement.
{"property": "capture of carriers at a defect's level", "host": "cubic BN", "formula": "BN", "space_group": "F-43m", "defect": "an interstitial B", "symbol": "B_i", "level": "(+1/0)", "method": "Every value is calculated by DFT, and not measured, in our plane-wave PAW DFT code. Each is under its method's name: the screened hybrid HSE06; DD-r²SCAN, which is r²SCAN with a share of 1/ε∞ = 0.224 of unscreened exact exchange; the middle-range hybrid HISS; or plain r²SCAN, whose gap is too narrow. The cell has 216 sites, on r²SCAN's lattice, with one mean-value k-point and smooth cutoffs centred on 480 eV (HSE06 and HISS) and 510 eV (DD-r²SCAN and r²SCAN). Each charge's start came from a search of many sites, shapes and spins in r²SCAN and HSE06. HSE06 relaxed those starts. To find two states that a downhill path joins, one charge's structure is then given the other charge and relaxed. Each method relaxed both states at those spins, and followed each along the line through the minima, with closed shells kept unpolarised. Lower electronic states were searched for at both minima's structures, and not at the other points. The points take a looser SCF tolerance than the default, which moved a test's energy by under 0.2 meV. Where the carrier leaves its orbital on the defect, the difference of the two curves is extended as a straight line. Levels have Kumagai and Oba's correction (Phys. Rev. B 89, 195205), and count from that method's own band edges. The ions beyond the cell are added, as a second vibration that a point charge displaces, to the relaxation energies, Huang–Rhys factors, light, barriers and cross-sections. Cross-sections follow Alkauskas, Yan and Van de Walle (Phys. Rev. B 90, 075202), on each method's anharmonic curves. All take HSE06's electron–phonon coupling with the bands within 26 meV of the edge, uncorrected for the cell's charge, and a point charge's Sommerfeld factor at HSE06's harmonic mean mass. That analysis is by our own code. There is no spin–orbit coupling, dispersion term, vibrational entropy or narrowing of the gap by vibrations.", "lab_check": {"result": "This kind missed most of the marks that were set before it was compared with measurements. Only its levels passed. The figures are HSE06's, mostly for Si, Ge and GaN, and no gate oxide or silicon nitride was checked.", "levels": "Passed in HSE06 and DD-r²SCAN, and missed in the other two. 55 of 57 were found, and missed by 0.13 eV on average (10% of the gap), and by up to 0.67. DD-r²SCAN's missed by 0.13, HISS's by 0.18 and r²SCAN's by 0.28. Differences within a host missed by 0.14 eV, which is 90% of their mean size, though those over 0.2 eV had the right sign in 93% of pairs. The only three in oxides (Ga₂O₃ and ZnO) were all about 0.4 eV too shallow (34 to 71% of their depth). HSE06's gaps of GaN and AlN are 8% too narrow, and the other hybrids' 5 to 16% too wide. Oxides' gaps may be further off.", "relaxation_energies": "Missed. 20 were too large by 0.17 eV on average (53% of the measured mean), as an offset and not a factor, and the other hybrids' were larger still. In GaN about 0.07 eV of that comes from how the measured ones are defined. Changes within a host were good to 28%, and those over 0.1 eV had the right sign in 96% of pairs. Ten phonon energies were 37% too low, largely as they leave out the ions beyond the cell.", "light": "Missed. All 16 energies were too low, by 0.45 eV on average (17%; DD-r²SCAN's missed by 12% and HISS's by 11%) and by up to 1.3 in ZnO, though changes over 0.2 eV within a host all had the right sign. Ten widths in GaN were within 11% on average, but their order was unreliable.", "cross_sections": "Missed badly. 30 of 44 got a value. The 16 that release under three times their relaxation energy were off by a median factor of 10, and by up to 10⁵. The other 14 were off by a median factor of about 6,000, and by up to 10¹⁰ or more, nearly all too low, as were all 7 at attractive centres.", "barriers": "Missed. The cross-sections' own had a value for only 11, which missed by 0.02 eV on average, or as much as their size. Of the 16 classical barriers on the curves, 8 were under 0.1 eV, and the rest were 0.12 to 2.3 eV. So a high barrier or a small cross-section here doesn't show that the real capture is slow."}, "known_error": "A random sample, of 69 levels of 25 defects, was repeated in HSE06 in a cell about twice as large, at one k-point. In gaps over 2 eV the levels moved by 0.3% of the gap on average, the relaxation energies by 1.5% of their mean and the barriers by 5% of theirs. In narrower gaps those were 1.3%, 7% and 27%, the last mostly in a few cases. Cross-sections typically moved under twofold, but at worst by over 10⁵ (in Ge). By the later, fuller set of those repeats, about one in nine distances between the minima, and one in seven Huang–Rhys factors, moved by 10% or more. Searching 26 crossings in all coordinates changed their barriers by about 20% of their mean, and lowered 5 by over 0.1 eV. In a small cell, VASP's HSE06 repeated 172 sums of the two relaxation energies to 0.3% of their mean in the wider gaps, and to 0.5% in the narrower. In one more it ended in another electronic state, and was 55% higher. A barrier that rests on an extended curve is rough. Searching 47 defects again, with three times the random moves, found a state that was over 0.1 eV lower at 5 of their 154 stable charges (3%), all in oxides.", "definitions": "Q is the mass-weighted distance along the straight line from the higher charge's minimum (x = 0) to the lower's (x = 1). A charge's relaxation energy is its energy at the other's structure above its own minimum. Its phonon energy is from the cell's curvature along Q about that minimum, and its Huang–Rhys factor counts the phonons in its relaxation. A barrier on the curves is the least classical energy at which the two states meet, with the carrier at its band's edge. Tunnelling or a crossing off the line can make a real activation energy far lower, and a repulsive centre's field adds to it. Marcus's is (released − λ)²/4λ, for the mean relaxation energy λ, where the two are within twofold. A capture is inverted if it releases more than the final charge's relaxation energy. Light's energies are vertical ones, between the level and that band's edge. They're given where they lie in the gap and both charges keep the carrier on the defect, and don't show that it glows. A width is at half height, for a Gaussian. It takes one vibration along the line for all those in the cell, and so is narrower than they would give wherever soft and stiff ones both take part. A cross-section is for direct capture by many phonons alone, into one final structure, and is the coefficient over √(3kT/m), with the density-of-states mass. It leaves out capture through excited or hydrogen-like states, other vibrations, Auger capture and light, so a real one can be far larger. The carrier is taken to be in its band, though many oxides trap holes by themselves. A host's atom between the sites, with an empty site beside it, has sometimes just swung aside by about 1 Å, with its bonds whole. A small v is a vacancy.", "band_gap_eV": {"HSE06": 5.79, "DD-r²SCAN": 6.68, "HISS": 6.65, "r²SCAN": 5.0}, "level_above_valence_band_eV": {"HSE06": 4.46, "DD-r²SCAN": 4.89, "HISS": 5.06, "r²SCAN": 3.81}, "distance_between_the_minima_u½Å": {"HSE06": 0.82, "DD-r²SCAN": 0.89, "HISS": 0.85, "r²SCAN": 0.87}, "longest_move_of_an_atom_Å": {"HSE06": 0.18, "DD-r²SCAN": 0.2, "HISS": 0.19, "r²SCAN": 0.19}, "part_of_each_relaxation_energy_from_ions_beyond_the_cell_eV": 0.15, "states": [{"charge": 1, "net_spin_μB": 0, "structure_in_HSE06": "One B lies 0.72 Å from a 4-fold site of B, with 1 B at 1.43 Å and 2 N at 1.43 Å. Of the host's other atoms, these have drawn apart: N–B from 1.56 to 2.29 Å and N–B from 1.56 to 2.29 Å.", "relaxation_energy_eV": {"HSE06": 0.79, "DD-r²SCAN": 0.91, "HISS": 0.9, "r²SCAN": 0.84}, "phonon_energy_meV": {"HSE06": 90, "DD-r²SCAN": 91, "HISS": 93, "r²SCAN": 88}, "Huang_Rhys_factor": {"HSE06": 8.0, "DD-r²SCAN": 9.3, "HISS": 9.0, "r²SCAN": 8.7}}, {"charge": 0, "net_spin_μB": 1, "structure_in_HSE06": "One B lies 0.77 Å from a 4-fold site of B, with 1 B at 1.43 Å and 2 N at 1.47 Å. Of the host's other atoms, these have drawn apart: N–B from 1.56 to 2.29 Å and N–B from 1.56 to 2.29 Å.", "relaxation_energy_eV": {"HSE06": 0.51, "DD-r²SCAN": 0.58, "HISS": 0.59, "r²SCAN": 0.52}, "phonon_energy_meV": {"HSE06": 78, "DD-r²SCAN": 81, "HISS": 83, "r²SCAN": 76}, "Huang_Rhys_factor": {"HSE06": 5.6, "DD-r²SCAN": 6.3, "HISS": 6.2, "r²SCAN": 5.8}}], "electron_capture": {"reaction": "B_i(+1) + e⁻ → B_i(0)", "centre": "attractive", "energy_released_eV": {"HSE06": 1.33, "DD-r²SCAN": 1.79, "HISS": 1.59, "r²SCAN": 1.19}, "barrier_on_the_curves_eV": {"HSE06": "not found, as the level stops moving", "DD-r²SCAN": "not found, as the level stops moving", "HISS": "not found, as the level stops moving", "r²SCAN": "not found, as the level stops moving"}, "Marcus's_barrier_eV": {"HSE06": 0.18, "DD-r²SCAN": 0.36, "HISS": 0.24, "r²SCAN": 0.1}, "emitted_light_eV": {"HSE06": 0.82, "DD-r²SCAN": 1.21, "HISS": 1.0, "r²SCAN": 0.67}, "its_width_at_0_K_eV": {"HSE06": 0.46, "DD-r²SCAN": 0.46, "HISS": 0.47, "r²SCAN": 0.45}, "absorbed_light_that_frees_the_carrier_eV": {"HSE06": 2.12, "DD-r²SCAN": 2.71, "HISS": 2.49, "r²SCAN": 2.02}, "no_cross_section": "The curves give none."}, "hole_capture": {"reaction": "B_i(0) + h⁺ → B_i(+1)", "centre": "neutral", "energy_released_eV": {"HSE06": 4.46, "DD-r²SCAN": 4.89, "HISS": 5.06, "r²SCAN": 3.81}, "barrier_on_the_curves_eV": {"HSE06": "over 2.5", "DD-r²SCAN": "over 2.5", "HISS": "over 2.5", "r²SCAN": "over 2.5"}, "Marcus's_barrier_eV": {"HSE06": "over 2.5", "DD-r²SCAN": "over 2.5", "HISS": "over 2.5", "r²SCAN": "over 2.5"}, "emitted_light_eV": {"HSE06": 3.67, "DD-r²SCAN": 3.97, "HISS": 4.16, "r²SCAN": 2.97}, "its_width_at_0_K_eV": {"HSE06": 0.7, "DD-r²SCAN": 0.74, "HISS": 0.75, "r²SCAN": 0.71}, "absorbed_light_that_frees_the_carrier_eV": {"HSE06": 4.97, "DD-r²SCAN": 5.47, "HISS": 5.65, "r²SCAN": 4.33}, "doubts_on_the_cross_section": "In HSE06 the capture releases over three times its relaxation energy, where one vibration gives far too little, and other routes usually take over.", "direct_multiphonon_cross_section_at_300_K_cm²": {"HSE06": "under 1e-24", "DD-r²SCAN": "under 1e-24", "HISS": "under 1e-24", "r²SCAN": "under 1e-24"}, "in_HSE06": {"coupling_eV_per_u½Å": 0.02, "coupling_taken_at": "B_i(+1)", "Sommerfeld_factor_at_300_K": 1.0}}, "agreement_between_methods": {"the_level_lies": {"in the gap's upper half": "HSE06, DD-r²SCAN, HISS and r²SCAN"}, "the_electron's_capture_is": {"inverted": "HSE06, DD-r²SCAN, HISS and r²SCAN"}, "the_hole's_capture_is": {"inverted": "HSE06, DD-r²SCAN, HISS and r²SCAN"}, "range_of_λ_among_the_hybrids_as_percent_of_its_mean": 14}, "atoms_in_HSE06": {"orbital_that_takes_the_carrier": "By Löwdin's projections at x = 0.5 and one k-point, which can make like atoms differ, it has 52% on B1 (mostly p), and 4% on the half of the atoms that is furthest from the defect.", "bonds_and_near_distances_that_change_most_Å_from_+1_to_0": ["N1–B1 1.427 → 1.472", "B1–N2 1.427 → 1.472", "B6–N4 1.554 → 1.598", "B5–N2 1.622 → 1.579", "B4–N1 1.622 → 1.579", "N2–B3 1.539 → 1.498"], "columns": "atom | place at x = 0, in Å from the defect's middle | move to x = 1, in Å | moments at x = 0 and 1, in μB", "nearest_atoms": ["B1 | 0.00 0.00 0.00 | -0.12 -0.13 -0.03 | 0.00 0.32", "N1 | -0.97 0.97 -0.41 | -0.01 0.05 -0.01 | 0.00 0.05", "N2 | 0.97 -0.97 -0.41 | 0.05 -0.01 -0.01 | 0.00 0.05", "B2 | 0.00 0.00 1.43 | -0.02 -0.02 -0.04 | 0.00 0.04", "B3 | 1.87 0.00 -1.19 | -0.01 -0.01 0.02 | 0.00 0.02", "N3 | -0.97 -0.97 1.84 | 0.00 0.00 0.06 | 0.00 0.04", "B4 | -1.81 1.81 0.70 | 0.01 0.00 -0.02 | 0.00 0.01", "B5 | 1.81 -1.81 0.70 | 0.00 0.01 -0.02 | 0.00 0.01", "B6 | -1.81 -1.81 0.73 | 0.04 0.04 -0.01 | 0.00 0.04", "N4 | -2.71 -2.71 1.62 | 0.00 0.00 0.00 | 0.00 0.01"]}, "curves_in_HSE06": {"columns": "x | Q in u½Å | the cell's energy in eV above its own minimum, of B_i(+1) | of B_i(0). Brackets mark a point that the curve leaves out, as one charge's electrons are changing their state there or before it, and a dash one that wasn't obtained.", "points": ["-1.99 | -1.63 | 2.604 | –", "-1.47 | -1.20 | 1.403 | –", "-0.96 | -0.79 | 0.602 | (1.132)", "-0.47 | -0.38 | 0.141 | 0.702", "0.00 | 0.00 | 0.000 | 0.362", "0.25 | 0.20 | 0.040 | 0.219", "0.50 | 0.41 | 0.161 | 0.105", "0.75 | 0.61 | 0.360 | 0.028", "1.00 | 0.82 | 0.637 | 0.000", "1.57 | 1.28 | 1.541 | 0.174", "2.04 | 1.66 | 2.560 | 0.620", "2.53 | 2.07 | 3.859 | 1.405", "3.05 | 2.49 | 5.468 | 2.595"]}, "host_crystal": {"primitive_cell_Å": ["1.8049 -1.8049 0.0000", "-1.8049 0.0000 -1.8049", "1.8049 1.8049 0.0000"], "supercell_matrix": [[-3, 0, 3], [-3, 0, -3], [-3, -6, -3]], "nearest_image_Å": 10.8, "means_over_directions_in_r²SCAN": {"optical_permittivity": 4.46, "static_permittivity": 6.93, "mean_longitudinal_optical_phonon_meV": 161}, "masses_of_one_band_and_valley_in_HSE06": {"electron": {"density_of_states": 0.41, "harmonic_mean": 0.37}, "hole": {"density_of_states": 1.0, "harmonic_mean": 0.49}}}, "notes_on_the_results": {"notes_with_values_in_HSE06_unless_they_name_another_method": ["This B_i(0) lies 0.72 eV above the lowest that was found at that charge, and so is metastable. The level between the two charges' lowest states is at 3.74 eV from the valence band's edge.", "In HSE06, DD-r²SCAN, HISS and r²SCAN the level stops moving along the line before it reaches the conduction band. An excited state, which an extended curve may follow, or other motions could still take it there, so this doesn't show that electrons are captured slowly."]}, "run_times": ["HSE06 relaxation and search for lower electronic states in our DFT code, 4 runs (217 atoms): 17 to 31 s each on one H100.", "HSE06 in our DFT code: both charges' relaxations, the points of both curves, and the searches for lower electronic states (217 atoms): 110 s on one H100.", "HSE06 relaxation of the perfect supercell, and band edges in the primitive cell, in our DFT code (216 atoms): 10 s on one H100.", "HSE06 electron–phonon couplings with the band edges in our DFT code (217 atoms): 80 s on one H100.", "DD-r²SCAN in our DFT code: both charges' relaxations, the points of both curves, and the searches for lower electronic states (217 atoms): 135 s on one H100.", "DD-r²SCAN relaxation of the perfect supercell, and band edges in the primitive cell, in our DFT code (216 atoms): 12 s on one H100.", "HISS in our DFT code: both charges' relaxations, the points of both curves, and the searches for lower electronic states (217 atoms): 146 s on one H100.", "HISS relaxation of the perfect supercell, and band edges in the primitive cell, in our DFT code (216 atoms): 22 s on one H100.", "r²SCAN in our DFT code: both charges' relaxations, the points of both curves, and the searches for lower electronic states (217 atoms): 457 s on 32 vCPUs (AMD EPYC 9755).", "r²SCAN relaxation of the perfect supercell, and band edges in the primitive cell, in our DFT code (216 atoms): 12 s on 32 vCPUs (AMD EPYC 9755)."]}